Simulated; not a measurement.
{"formula": "Sr4SbAsO", "space_group": "I4mm", "property": "point defect", "of": {"defect": "N on O's site"}, "method": {"name": "HSE06 supercell at one k-point, with the atoms held where r²SCAN+rVV10 left them after a search in PBEsol, and corrected for its size", "program": "VASP 6.6.1, with our DFT code for the band gap and the permittivities, and pydefect 0.10.1 for the correction", "known_error": "Only two deep acceptors' levels were checked, which were 0.06 and 0.13 eV deeper than measured; it binds localised holes less deeply than our study in r²SCAN, by up to 2 eV in the widest gaps."}, "notes": ["Charges from +1 to −1 were calculated, in a supercell of 56 atoms whose images lie 9.7 Å apart. There, at one mean-value k-point, away from Γ, VASP relaxed eleven defect structures with PBEsol, and then, with r²SCAN+rVV10, the best at each charge that the defect held. A relaxation stops, often at its first step in the second functional, once it is predicted to gain under 4 meV more in the first or 8 meV in the second, and that gain is counted. One that runs out of steps may have up to 50 meV left. The size correction (after Kumagai and Oba) uses a static permittivity of 14 to 21 by axis.", "Only the nearest neighbours are listed, so longer bonds may be left out.", "The remaining notes are on the crystal's structure and ground state.", "The gap in r²SCAN+rVV10 is typically 20 to 30% too narrow, by our tests.", "With spin–orbit coupling a gap in r²SCAN+rVV10 is usually too narrow, so it needn't be nearer the real one than the gap without."], "caution": "Some of these results are doubtful; see the notes after them.", "structure": {"cell": {"a": 4.871, "c": 17.063}, "sites": [["Sr", "2a", 0, 0, 0], ["Sr", "2a", 0, 0, 0.3498], ["Sr", "4b", 0, 0.5, 0.1608], ["Sb", "2a", 0, 0, 0.8039], ["As", "2a", 0, 0, 0.5317], ["O", "2a", 0, 0, 0.1465]], "relaxed_in": "r²SCAN+rVV10", "starting_structure": "a calculated one, made by putting other elements into a structure from the Materials Project or the Crystallography Open Database and relaxing it with the learned potential PET-OMat"}, "values": {"host_band_gap_eV": 1.74, "stable_charges": [0, -1], "further_charges_may_be_stable": true, "transition_levels": [{"charges": "0/-1", "above_valence_band_eV": null, "below_conduction_band_eV": null}]}, "ground_state": {"method": "r²SCAN+rVV10", "program": "our DFT code", "energy_above_hull_meV_per_atom": 0, "magnetic_order": "none"}, "notes_on_the_results": {"notes": ["VASP then ran HSE06 on three of the defect's structures and on the perfect cell, with the atoms held. Those are the states that were stable in r²SCAN or might become so, and the hybrid hasn't tested any other charge. The valence-band top is the perfect cell's highest level, moved by r²SCAN's step from its k-point to the true top, and the gap of 1.7 eV is HSE06's by our DFT code. These values leave out spin–orbit coupling, which narrows the ground state's gap by 0.13 eV.", "As the Fermi level rises through the gap, the defect's charge goes from 0 to −1. (0/−1) isn't settled: at a charge of 0, the study in r²SCAN, with self-interaction taken out, traps its hole, and the hybrid binds it less than that study does, and by under 0.6 eV if at all, on a structure from that study. It isn't known whether the defect can turn positive.", "Counting from the valence-band top, the study from r²SCAN+rVV10's energies, in the same gap, has (0/−1) at 0.31 eV. That study's energy at a charge of 0 isn't plain r²SCAN's, whose self-interaction tends to spread a carrier. The trapped hole's energy is taken from its orbital, as calculated in the same structure without that carrier.", "At a charge of −1, it has 5 Sr at 2.43 to 2.51 Å, where O had 5 Sr at 2.45 to 2.50 Å.", "With self-interaction taken out, the study in r²SCAN traps a hole 0.31 eV from the valence-band top, at a charge of 0. Methods can differ by half an eV or more on such a carrier, even on one structure.", "These further numbers aren't settled. A state at a charge of 0 isn't counted, since a carrier is bound less than in r²SCAN with its self-interaction taken out. If it is counted, then by HSE06's own states, at 0 and −1, (0/−1) lies 0.15 eV above the valence-band top.", "No starting structure put a second hole into the first one's distortion, so a state with two may lie lower than any here, which would deepen its level or add one."]}, "run_times": {"this_property": ["Our DFT code, r²SCAN single point, 2 runs (7 atoms): 9 s (75 k-points) and 14 s (243 k-points) on 4 vCPUs (AMD EPYC).", "Our DFT code, r²SCAN single point with band energies, 6 runs (7 atoms, 75 k-points): from 7 s (bands at 6 k-points) to 19 s (bands at 50 k-points) on 4 vCPUs (AMD EPYC), summing to 62 s.", "Our DFT code, HSE06 single point (7 atoms, 72 k-points): 33 s on 16 vCPUs (AMD EPYC).", "Our DFT code, r²SCAN single point with band energies (7 atoms, 147 k-points, bands at 4 k-points): 13 s on 4 vCPUs (Intel Xeon).", "Our DFT code, r²SCAN DFPT Γ-point phonons, permittivity and Born charges with their ground state (7 atoms, 72 k-points, 576-point k-mesh for the density and further k-points of its own for the field's response): 1.9 min on 16 vCPUs (Intel Xeon).", "pydefect, finite-size charge corrections, 18 runs: 2 to 6 s each on 4 vCPUs (AMD EPYC), summing to 54 s.", "Its runs, timed or not, include those on the perfect crystal, and the semilocal search for the defect's structures."]}}